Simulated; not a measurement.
{"formula": "Ca6CoN5", "space_group": "P6_3/mcm", "property": "refractive index and optical absorption", "method": {"name": "r²SCAN by independent particles, moved to HSE06's gap, without excitons, local fields, phonons or spin–orbit coupling", "program": "dft", "known_error": "We have no test on magnets, and in our tests on 54 other crystals with direct gaps over 1.2 eV, it missed the refractive index measured below the gap by 3% on average."}, "notes": ["HSE06 can open a false gap in a magnetic chalcogenide, pnictide or intermetallic compound of V, Cr, Fe, Co or Ni that is really a metal, or make a real gap far too wide: in one of our tests three times the measured one.", "The onsets share the error of HSE06's gap. In our tests on 44 magnetic insulators of 3d metals, HSE06 missed the measured gap, mostly an edge of absorption, by 0.7 eV on average, and was usually too wide.", "The remaining notes are on the crystal's structure and ground state.", "r²SCAN can choose the wrong magnetic order, or give one to a crystal that really has none."], "caution": "Some of these results are doubtful; see the notes after them.", "structure": {"cell": {"a": 6.234, "c": 12.082}, "sites": [["Ca", "12k", 0.4003, 0, 0.1221], ["Co", "2a", 0, 0, 0.25], ["N", "4d", "1/3", "2/3", 0], ["N", "6g", 0.7085, 0, 0.25]], "relaxed_in": "r²SCAN", "starting_structure": "a guess, made by putting other elements into another crystal's structure, and relaxing or resizing it with learned potentials"}, "values": {"refractive_index_at_long_wavelengths": 2.29, "electronic_permittivity": 5.25, "refractive_index_at_589_nm": 2.51, "refractive_index_at_589_nm_by_polarisation": {"across c": 2.62, "along c": 2.27}, "birefringence_at_long_wavelengths": 0.197, "birefringence_at_589_nm": 0.362, "abbe_number": null, "onset_of_direct_absorption_at_1_per_μm_eV": 2.21, "onset_above_band_gap_eV": 0.37, "onset_of_direct_absorption_at_10_per_μm_eV": 2.64, "direct_absorption_at_589_nm_per_μm": 0.7, "efficiency_of_an_ideal_solar_cell_0.5_μm_thick_by_direct_absorption_percent": 17.6}, "ground_state": {"method": "r²SCAN", "program": "dft", "energy_above_hull_meV_per_atom": 0, "magnetic_order": "antiferromagnetic"}, "notes_on_the_results": {"notes": ["Every transition is moved up by 0.96 eV, which makes the least direct gap 1.86 eV, as in HSE06. That is also its band gap, to within 0.02 eV.", "The transition across r²SCAN's least direct gap is forbidden or nearly so: its Kane energy 2|p|²/m is under 0.01 eV. The first transition at that point whose mean Kane energy is 1 eV or more lies 2.56 eV higher.", "Direct absorption that is under 1 per μm, but can still matter in a thick piece, begins at the least direct gap of 1.86 eV.", "Some polarisation reaches 1 per μm at 1.99 eV, and at 2.54 eV all of them do, a spread of 0.55 eV. By axis, it is first reached at 2.17 eV across c and 2.54 eV along c. In between, the strongest absorption falls back to 1.2 per μm, at 2.13 eV.", "Up to 9 eV, the mean ε₂, smoothed, has peaks of 4.4 at 3.8 eV, 6.9 at 4.5 eV, 5.6 at 5.3 eV and 4.1 at 8.3 eV.", "Light of 589 nm lies above the direct gap, so the index there is the real part of a complex one, which we haven't tested and which can change fast with the wavelength. The mean index rises by 0.2661 from 656 to 486 nm, for an Abbe number of 5.7, which doesn't count, since the crystal absorbs at or near those wavelengths.", "Sunlight (AM1.5G) offers 18.4 mA/cm² above the band gap of 1.85 eV, of which a film 500 nm thick on a mirror, with no reflection at its front, absorbs 12.4. With only the radiative loss of a perfect absorber with that gap, a film's efficiency would be 17.6%. That is as uncertain as the absorption near the edge.", "The shift exceeds the gap that it corrects, so the strength of the absorption near the edge is uncertain. Where that absorption is strong, the index is uncertain too, even at long wavelengths. In a magnet one shift for all transitions is crude, and those within an ion's own shell, which colour many such crystals, are missing.", "The order of its spins splits polarisations that the given structure makes alike, so the spread of the onsets is unsure, and the birefringence may owe something to that order.", "The remaining notes are on the crystal's structure and ground state.", "Without a U, the gap in r²SCAN of a compound with moments on an open d shell can be several times too narrow."]}, "run_times": {"this_property": ["HSE06 single point with band energies (48 atoms, 8 k-points, bands at 5 k-points, spin-polarised): 1.9 min on 32 vCPUs (AMD EPYC).", "r²SCAN single point with independent-particle optics, 2 runs (48 atoms, 54 k-points, spin-polarised): 1.9 min (1 k-point for the optics, 204 empty bands) and 2.0 h (303 empty bands) on 16 vCPUs (AMD EPYC).", "Together these used 33 vCPU-hours."]}}